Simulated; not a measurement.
{"formula": "Ir2Te3", "space_group": "R-3c", "property": "orbital make-up of the electronic states", "method": {"name": "r²SCAN, with Löwdin's projections of the states", "program": "our DFT code", "known_error": "In our tests on 61 crystals, our DFT code and VASP agreed within 0.05 eV on a centre and 1 point on a share nine times in ten, but another choice of orbitals often changes a share by 10 to 60% of itself, and typically moves a centre by 0.1 eV, or by 0.3 for an early metal's d and 0.7 for a metal's p."}, "notes": ["Our DFT code projects the states on free atoms' orbitals, made orthogonal by Löwdin's method, and our own script averages over energy, so counts and shares are approximate.", "A shell's centre is the mean energy of the middle 80% of its filled states, over all its element's atoms, and its marks are the means around their 10% and 90% points. Its count includes its share of the bonds, so a formally empty shell has one too.", "Energies are from the Fermi level, and states are counted down to −12 eV, or −17 for Te 5s and Te 5p. A shell may have gaps between its marks, so its centre is a mean and needn't be a level. Weight in a distant band can pull a mark far out, and the centre too.", "Densities of states are of both spins, and are converged to about 5%, except beside narrow peaks and in dips. Those at the Fermi level are averaged over about 0.1 eV, so beside a steep edge they take in its tail.", "The rest of the states lies in shells that aren't named, such as most elements' outer s, or in no orbital, as between the atoms. Most metals' empty p shells aren't projected on, so their neighbours' counts and shares take in part of that weight.", "These states are calculated without spin–orbit coupling, which would split Ir 5d and Te 5p."], "caution": "The crystal's structure or ground state is in some doubt; see the notes after the results.", "structure": {"cell": {"a": 6.757, "c": 17.682}, "sites": [["Ir", "12c", 0, 0, 0.1478], ["Te", "18e", 0.2965, 0, 0.25]], "relaxed_in": "r²SCAN", "starting_structure": "a calculated one from the Open Quantum Materials Database"}, "values": {"filled_shells": {"Ir 5d": {"electrons_per_atom": 7.9, "centre_eV": -3.25, "lower_mark_eV": -5.6, "upper_mark_eV": -1.6}, "Te 5s": {"electrons_per_atom": 1.8, "centre_eV": -12.48, "lower_mark_eV": -13.7, "upper_mark_eV": -8.3}, "Te 5p": {"electrons_per_atom": 4.1, "centre_eV": -4.34, "lower_mark_eV": -6.9, "upper_mark_eV": -1.3}}, "states_at_the_fermi_level_per_eV_per_atom": 0.053, "mean_states_per_eV_per_atom_in_ranges_from_the_fermi_level": {"−1.5 to 0 eV": 0.38, "−0.3 to 0 eV": 0.069, "0 to 0.3 eV": 0.17, "0 to 1.5 eV": 0.44}, "shares_at_the_fermi_level_percent": {"Ir 5d": 57, "Te 5p": 26, "Te 5s": 13, "the rest": 4}, "states_at_the_fermi_level_per_eV_per_atom_of_its_element": {"Ir 5d": 0.075, "Te 5s": 0.012, "Te 5p": 0.023}}, "ground_state": {"method": "r²SCAN", "program": "our DFT code", "energy_above_hull_meV_per_atom": 55, "magnetic_order": "none"}, "notes_on_the_results": {"notes": ["Within 1.5 eV of the Fermi level the density of states, per eV and atom and averaged over about 0.1 eV, is highest (0.97) at the lower end of that range. Within 1.5 eV of the Fermi level it is lowest (0.040) at −0.05 eV.", "The remaining notes are on the crystal's structure and ground state.", "Another structure of this formula, one built by analogy with a form of Ir₂S₃, in space group Pbcn, lies 7 meV per atom below the crystal.", "The ground state's bands, in r²SCAN, touch or overlap only slightly, and that functional can close a real gap.", "Spin–orbit coupling takes the ground state's density of states at the Fermi level from 0.05 to 0.08 per eV per atom."]}, "run_times": {"this_property": ["Our DFT code, r²SCAN single point with density of states (10 atoms, 7×7×7 k-mesh, 12×12×12 k-mesh for the density of states): 38 s on 16 vCPUs (Intel Xeon)."]}}